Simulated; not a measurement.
{"formula": "MgRh5Al4", "space_group": "P4/mmm", "property": "orbital make-up of the electronic states", "method": {"name": "r²SCAN, with Löwdin's projections of the states", "program": "our DFT code", "known_error": "In our tests on 61 crystals, our DFT code and VASP agreed within 0.05 eV on a centre and 1 point on a share nine times in ten, but another choice of orbitals often changes a share by 10 to 60% of itself, and typically moves a centre by 0.1 eV, or by 0.3 for an early metal's d and 0.7 for a metal's p."}, "notes": ["Our DFT code projects the states on free atoms' orbitals, made orthogonal by Löwdin's method, and our own script averages over energy, so counts and shares are approximate.", "A shell's centre is the mean energy of the middle 80% of its filled states, over all its element's atoms, and its marks are the means around their 10% and 90% points. Its count includes its share of the bonds, so a formally empty shell has one too.", "Energies are from the Fermi level, and states are counted down to −12 eV, or −17 for Al 3p. A shell may have gaps between its marks, so its centre is a mean and needn't be a level. Weight in a distant band can pull a mark far out, and the centre too.", "Densities of states are of both spins, and are converged to about 5%, except beside narrow peaks and in dips. Those at the Fermi level are averaged over about 0.1 eV, so beside a steep edge they take in its tail.", "The rest of the states lies in shells that aren't named, such as most elements' outer s, or in no orbital, as between the atoms. Most metals' empty p shells aren't projected on, so their neighbours' counts and shares take in part of that weight."], "values": {"filled_shells": {"Rh 4d": {"electrons_per_atom": 8.6, "centre_eV": -3.05, "lower_mark_eV": -5.3, "upper_mark_eV": -1.4}, "Al 3p": {"electrons_per_atom": 2.1, "centre_eV": -4.44, "lower_mark_eV": -7.7, "upper_mark_eV": -1.4}}, "states_at_the_fermi_level_per_eV_per_atom": 0.15, "mean_states_per_eV_per_atom_in_ranges_from_the_fermi_level": {"−1.5 to 0 eV": 0.4, "−0.3 to 0 eV": 0.17, "0 to 0.3 eV": 0.17, "0 to 1.5 eV": 0.34}, "shares_at_the_fermi_level_percent": {"Rh 4d": 60, "Al 3p": 24, "the rest": 17}, "states_at_the_fermi_level_per_eV_per_atom_of_its_element": {"Rh 4d": 0.18, "Al 3p": 0.09}}, "structure": {"cell": {"a": 2.989, "c": 15.079}, "sites": [["Mg", "1a", 0, 0, 0], ["Rh", "1d", 0.5, 0.5, 0.5], ["Rh", "2h", 0.5, 0.5, 0.1098], ["Rh", "2h", 0.5, 0.5, 0.3041], ["Al", "2g", 0, 0, 0.2011], ["Al", "2g", 0, 0, 0.4005]], "relaxed_in": "r²SCAN", "starting_structure": "a calculated one from the Open Quantum Materials Database"}, "ground_state": {"method": "r²SCAN", "program": "our DFT code", "energy_above_hull_meV_per_atom": 13, "magnetic_order": "none"}, "notes_on_the_results": {"notes": ["Within 1.5 eV of the Fermi level the density of states, per eV and atom and averaged over about 0.1 eV, is highest (1.06) at the lower end of that range. Within 1.5 eV of the Fermi level it is lowest (0.15) at the Fermi level."]}, "run_times": {"this_property": ["Our DFT code, r²SCAN single point with density of states (10 atoms, 432 k-points, 2,420-point k-mesh for the density of states): 16 s on 16 vCPUs (AMD EPYC)."]}}